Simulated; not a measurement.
{"formula": "LaBiOSe2", "space_group": "P4/nmm", "property": "electronic permittivity and Born charges", "method": {"name": "HSE06 perturbation theory, with the ions held, on the structure from r²SCAN+rVV10", "program": "dft", "known_error": "In our tests of HSE06 on 19 crystals without moments, the electronic permittivity was typically 2% from the measured one, and at worst 35% too low."}, "notes": ["The remaining notes are on the crystal's structure and ground state.", "The ground state's two gaps alone don't show whether spin–orbit coupling has inverted the bands.", "Without spin–orbit coupling, the gap in r²SCAN+rVV10 of a compound of Pb, Bi or Po can be far wider than the real one, as it is in PbTe and Bi₂Te₃.", "With spin–orbit coupling a gap in r²SCAN+rVV10 is usually too narrow, unless the bands are inverted, so it needn't be nearer the real one than the gap without."], "caution": "Some of these results are doubtful; see the notes after them.", "structure": {"origin_choice": 2, "cell": {"a": 4.122, "c": 14.644}, "sites": [["La", "2c", 0.25, 0.25, 0.0829], ["Bi", "2c", 0.25, 0.25, 0.6328], ["O", "2a", 0.75, 0.25, 0], ["Se", "2c", 0.25, 0.25, 0.3978], ["Se", "2c", 0.25, 0.25, 0.8121]], "relaxed_in": "r²SCAN+rVV10", "starting_structure": "a calculated one from the Materials Project"}, "values": {"electronic_permittivity": null, "refractive_index": null, "principal_refractive_indices": null, "birefringence": null, "reflectance_below_the_gap": null, "electronic_polarisability_Å3_per_formula_unit": null, "electronic_permittivity_tensor": null, "born_charges_e": null}, "ground_state": {"method": "r²SCAN+rVV10", "program": "dft", "energy_above_hull_meV_per_atom": 0, "magnetic_order": "none"}, "notes_on_the_results": {"notes": ["The numbers that follow are only as calculated, and are too unsure to count as results. The response to a field didn't converge with the k-points of our usual mesh, and no finer one was run.", "Electronic permittivity ε∞, with the ions held: 14.00 in the plane of a and b and 7.22 along c, with a mean of 11.74. Well below the gap and above the vibrations, the mean gives a refractive index of 3.427, and the birefringence is 1.055, with the lower index for a field along c.", "Born charges in e, as means over directions: La +4.63 (principal values +4.35, +4.35 and +5.20), Bi +6.43 (principal values +3.39, +7.95 and +7.95), O −3.35 (principal values −4.09, −2.98 and −2.98), Se1 −5.83 (principal values −8.05, −8.05 and −1.37), Se2 −1.89 (principal values −3.12, −1.27 and −1.27).", "Where the gap without exact exchange is narrow or closed, as it is here, HSE06's electronic permittivity can be far off.", "Spin–orbit coupling more than halves the gap in r²SCAN+rVV10, so these values, which leave it out, may be far off.", "The structure's stability wasn't tested in HSE06. In r²SCAN+rVV10 a vibration at Γ is imaginary, at 23i cm⁻¹."]}, "run_times": {"this_property": ["HSE06 single point (10 atoms, 32 k-points): 42 s on 16 vCPUs (AMD EPYC).", "HSE06 DFPT permittivity and Born charges with their ground state (10 atoms, 32 k-points): 4.7 min on 16 vCPUs (AMD EPYC).", "Together these used 86 vCPU-minutes."]}}